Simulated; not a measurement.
{"property": "binding of a point defect to a dislocation", "host": "BAs", "host_structure": "zinc-blende", "dislocation": "30° Shockley partial", "burgers_vector": "1/6⟨112⟩, 1.95 Å long", "line": "⟨110⟩", "glide_plane": "{111}", "core": "As core", "form": "glide set, with its core atoms paired along the line", "defect": "Be in place of B", "series": ["Substitutes for B, and its vacancy, at the 30° Shockley partial (As core) in BAs, by defect", "Be in place of B at the dislocations of BAs, by dislocation"], "definition": "The defect's energy in the perfect crystal less that at its best place found at the core, each over the same cell without it, so that a positive value means attraction. The defect is defined by the atoms added and removed, and may take any shape. The main value has the Fermi level at the middle of each method's own gap, and on each side the charge that HSE06 makes stable there, among those found. The cores' own bands keep their filling.", "cell": "A periodic cell of 576 atoms, 13.5 Å long along the line, has two straight dislocations of opposite sign, joined by a ribbon of intrinsic stacking fault. Each lies 16 Å from the nearest other, and the cell was strained to cancel its mean stress, except along the line. The two cores are chemically unlike, and can carry opposite charges, which shifts each one's electrostatic potential. One dislocation takes the defect.", "method": "Plane-wave PAW DFT in our DFT code, at 0 K, with no vibrations or spin–orbit coupling. Every run has a cutoff of 330 eV (the middle of its fade, and below the program's default for many elements), with our DFT code's larger frozen core for As, and Gaussian smearing of 0.01 eV. r²SCAN relaxed the structures, at its own lattice. The values in HSE06 and a dielectric-dependent r²SCAN hybrid (10.7% exact exchange, which is 1/ε∞ in r²SCAN) are single points on those. Each supercell's energy follows our DFT code's search for lower electronic states, magnetic ones included. The reference is a perfect supercell of 576 atoms with the same length along the line. Forces are under 0.02 eV/Å, at the k-point (¼, ¼, ¼). Charged cells have Kumagai and Oba's correction, with r²SCAN's static permittivity (a mean of 9.4), and the two cells are aligned by the potential at the atoms farthest from the cores. A charge counts only where our own test finds its carriers bound to the defect, and not spread through the cell or along a core. A carrier that only a hybrid's own relaxation would trap is missed.", "search": "At the core the learned potential PET-MAD made 68 relaxations, from unlike sites and from random leaps. At each charge of the main search another learned potential relaxed 47 starts. DFT relaxed 12 structures: the lowest of those and some sites picked for their strain or bonding, and at other charges its own lowest and some with a bond opened. The perfect crystal was searched likewise, with 3 in DFT.", "known_errors": "This kind of calculation missed its small check against measurements. In Si, r²SCAN binds neutral O 44% and neutral B 90% more strongly than measured, and neutral Au 53% more weakly, though measurements average over sites. A weaker check of sites, mostly against images of nitride alloys, passed with 9 of 10: in eight cases in GaN, AlN and diamond (four from one experiment) r²SCAN puts the solute on the observed side of the core, as its size alone would, and in GaN it picks the dislocation that gathers more Al, but not the one that gathers more Mg. Binding energies in other hosts, and the charge levels, are unchecked. In 15 repeats, a cell with 1.8 times the atoms changed r²SCAN's binding by 0.025 eV (3%) on average, and by up to 0.08 eV (20%) for a charged dopant in GaAs. In 5, a longer line changed it by 0.016 eV (1%) on average. In 29 random cases, two searches from different seeds, one twice as wide and neither with exchanges of atoms, gave main values within 0.05 eV in 25. For a vacancy and an interstitial in SiC they differed by 0.6 and 0.7 eV (19 and 66%). In 6 cases the energy at some charge differed by over 0.1 eV, so the other charges and the levels are less sure. On 67 bindings in 14 semiconductors, r²SCAN in VASP differed by 0.024 eV (2%) on average, and at most by 0.18 eV (43%), for Cu in InP. That leaves out five in which VASP ended in another spin state, and those in which it gave no value. In 58 tests of r²SCAN, PBEsol and RPBE on small cells, these settings gave forces within 0.5% of those at 600 eV with the default cores.", "doubts": ["A charged defect's binding here includes the electrostatic potential of a charged line, which depends on the distance to the other core, and in a real crystal on its screening.", "Some of these results are doubtful; see the notes after them."], "charge": {"at_the_core": -1, "in_the_perfect_crystal": -1}, "binding_energy_eV": {"r²SCAN": 0.72, "HSE06": 0.75, "dielectric-dependent r²SCAN hybrid": 0.75}, "agreement": "All find attraction. They span 0.03 eV, or 4% of their mean size.", "by_charge": {"+1": {"r²SCAN at the core": "leaves holes in a band", "r²SCAN in the perfect crystal": "leaves holes in a band"}, "0": {"r²SCAN at the core": "leaves holes in a band", "r²SCAN in the perfect crystal": "leaves holes in a band"}, "−1": {"r²SCAN at the core": "4 As at 2.10–2.24 Å, 0.0 μB", "r²SCAN in the perfect crystal": "4 As at 2.13 Å, 0.0 μB", "binding_eV": {"r²SCAN": 0.72, "HSE06": 0.75}}}, "charge_levels": {"about": "Transitions between the charges that count, in eV above the perfect crystal's valence edge, so with no shallow, hydrogen-like ones. HSE06 has only the charges that r²SCAN makes stable, or nearly so, in or near its gap, at the core or in the crystal. The core's are given only within the window in which the clean core stays neutral, as judged by the clean array's bands and by opening a bond to trap two carriers.", "r²SCAN": {"crystal's_gap": 1.4, "in_the_perfect_crystal": "none found", "window": [0.11, 0.7], "at_the_core": "none found", "binding_eV_with_the_Fermi_level_at_the_window's_ends": [0.72, 0.72]}, "HSE06": {"crystal's_gap": 1.84, "in_the_perfect_crystal": "none found", "window": [0.12, 1.16], "at_the_core": "none found", "binding_eV_with_the_Fermi_level_at_the_window's_ends": [0.75, 0.75]}}, "by_place": {"about": "r²SCAN's binding at each unlike place that it relaxed, with the charge −1 there and in the perfect crystal.", "columns": ["x from the core's middle (Å)", "y", "the clean site's volume (% over the crystal's)", "nearest atoms", "binding (eV)"], "rows": [[0.4, 2.7, 6.0, "4 As at 2.10–2.24 Å", 0.72], [-1.8, 0.0, 6.4, "4 As at 2.14–2.20 Å", 0.72], [0.4, 2.7, 6.9, "4 As at 2.11–2.24 Å", 0.72], [1.6, 0.0, 6.2, "4 As at 2.15–2.19 Å", 0.69], [-6.9, -8.3, 0.0, "4 As at 2.13–2.14 Å", 0.01, "between the dislocations"], [0.9, -5.6, -3.1, "4 As at 2.08–2.12 Å", -0.12]]}, "structures_in_r²SCAN": {"about": "Of the main states. Atoms are given in Å from the guest, with z along the line, and at the core y normal to {111}. The crystal's nearest neighbours are 2.07 Å apart. A Löwdin charge depends on its basis, and suits only a comparison of the two places.", "clean_core": {"period_ang": 6.77, "in_6.77_ang_of_line": {"rings_of_3_4_5_or_7_atoms": {"5": 3}, "atoms_without_their_four_usual_neighbours": {"As bonded to 1 As and 3 B": 2}}, "shortest_and_longest_bonds_ang": {"B–As": [2.01, 2.19], "As–As": [2.6, 2.6]}, "least_and_greatest_bond_angle_deg": [93, 125]}, "at_the_core": {"ang_from_the_core's_middle": 2.7, "side": "away from the extra half-plane (stretched)", "clean_site's_Voronoi_volume_percent_over_the_crystal's": 6.0, "clean_site's_neighbours": {"As": 4}, "electron's_potential_energy_at_the_clean_site_over_the_far_atoms'_eV": -0.57, "nearest_atoms": "4 As at 2.10–2.24 Å", "ang_off_its_site": 0.05, "host_atoms_that_moved_over_0.3_bonds": 0, "Lowdin_charge_e": 1.37, "moment_added_to_the_cell_muB": 0.0, "charge_correction_eV": 0.09, "atoms": ["Be 0.00 0.00 0.00", "As 1.10 -0.67 -1.66", "As 0.02 2.18 -0.08", "As -2.09 -0.65 -0.40", "As 1.15 -0.69 1.80", "B 1.26 -2.71 -1.29", "B -3.02 0.08 1.31", "B 0.06 0.00 3.36", "B -0.96 2.87 1.56", "B 0.05 0.00 -3.43", "B 3.06 0.06 -1.59", "B 2.00 2.86 0.01", "B -0.96 2.86 -1.82", "B 3.08 0.06 1.84", "B -2.35 -2.70 -0.68", "As -1.98 -0.63 3.00", "As -0.52 -3.56 -0.62", "B -3.03 0.08 -2.08", "B 1.38 -2.72 2.09"]}, "in_the_perfect_crystal": {"nearest_atoms": "4 As at 2.13 Å", "ang_off_its_site": 0.0, "host_atoms_that_moved_over_0.3_bonds": 0, "Lowdin_charge_e": 1.38, "moment_added_to_the_cell_muB": 0.0, "charge_correction_eV": 0.09, "atoms": ["Be 0.00 0.00 0.00", "As 1.01 -0.71 1.74", "As 1.01 -0.71 -1.74", "As -2.01 -0.71 0.00", "As 0.00 2.13 0.00", "B 0.02 -0.01 3.40", "B 0.02 -0.01 -3.40", "B -1.98 -2.77 0.00", "B -2.96 -0.01 -1.69", "B -2.96 -0.01 1.69", "B -0.98 2.79 -1.69", "B 1.95 2.79 0.00", "B -0.98 2.79 1.69", "B 2.94 -0.01 -1.71", "B 0.99 -2.77 -1.71", "B 0.99 -2.77 1.71", "B 2.94 -0.01 1.71"]}}, "notes_on_the_results": {"doubts": ["In r²SCAN the clean cell would itself take up charge at that Fermi level, so the neutral line isn't the true reference there."]}, "run_times": ["r²SCAN relaxation of the host alone in the dipole's cell, with a search for lower electronic states, in our DFT code (576 atoms): 33 s on one H100.", "a search of a defect's sites and shapes, with the learned potential PET-MAD, 2 runs (576 atoms): 162 to 179 s each on 16 vCPUs (AMD EPYC, Intel Xeon).", "r²SCAN relaxation of the defect in the dipole's cell, with a search for lower electronic states, in our DFT code, 12 runs (576 atoms): 21 to 49 s each on one H100.", "relaxations with a learned potential, and not DFT, 6 runs (576 atoms): 4 to 8 s each on one shared H100.", "HSE06 single point of the defect in the dipole's cell, with a search for lower electronic states, in our DFT code (576 atoms): 36 s on one H100.", "HSE06 single point of the host alone in the dipole's cell, with a search for lower electronic states, in our DFT code (576 atoms): 39 s on one H100.", "r²SCAN relaxation of carriers that the clean core traps, in the dipole's cell, with a search for lower electronic states, in our DFT code, 2 runs (576 atoms): 25 to 28 s each on one H100.", "HSE06 single point of carriers that the clean core traps, in the dipole's cell, with a search for lower electronic states, in our DFT code (576 atoms): 38 s on one H100.", "dielectric-dependent r²SCAN hybrid single point of the defect in the dipole's cell, with a search for lower electronic states, in our DFT code (576 atoms): 45 s on one H100.", "dielectric-dependent r²SCAN hybrid single point of the host alone in the dipole's cell, with a search for lower electronic states, in our DFT code (576 atoms): 48 s on one H100.", "r²SCAN relaxation of the host alone in the perfect supercell, with a search for lower electronic states, in our DFT code (576 atoms): 20 s on one H100.", "r²SCAN relaxation of the defect in the perfect supercell, with a search for lower electronic states, in our DFT code, 3 runs (576 atoms): 22 to 42 s each on one H100.", "HSE06 single point of the defect in the perfect supercell, with a search for lower electronic states, in our DFT code (576 atoms): 38 s on one H100.", "HSE06 single point of the host alone in the perfect supercell, with a search for lower electronic states, in our DFT code (576 atoms): 38 s on one H100.", "dielectric-dependent r²SCAN hybrid single point of the defect in the perfect supercell, with a search for lower electronic states, in our DFT code (576 atoms): 51 s on one H100.", "dielectric-dependent r²SCAN hybrid single point of the host alone in the perfect supercell, with a search for lower electronic states, in our DFT code (576 atoms): 47 s on one H100."]}